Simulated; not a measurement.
{"material": "amorphous Hf₀.₈Al₀.₂O₁.₉ on GaAs", "family": "amorphous insulators on silicon, germanium and other cubic channels", "design": {"channel": "GaAs", "host": "Hf", "guest": "Al", "share": 0.2, "nitrogen": 0}, "what": "one cell of amorphous Hf₀.₈Al₀.₂O₁.₉", "formula": "Al8Hf32O76", "method": "Quenched from the melt with the learned potential PET-MAD, which also gave the vibrations, and relaxed with its cell in r²SCAN (our DFT code). The gap with vibrations is from one snapshot, so its difference from the gap at rest is noisy. A gap is at Γ. It passes over one filled level for every 20 anions, and up to as many empty ones that are spread over fewer than ten atoms. The optical permittivity is from r²SCAN in VASP.", "check_against_measurements": {"summary": "This method failed its check, against internal photoemission from one group on 12 channels and photoemission from seven groups on silicon. Between channels, a change in the insulator's conduction edge over the channel's valence edge was 0.68 eV off (root mean square), where 0.5 was allowed and predicting no change gives 0.70. A change of insulator was 0.69 eV off for electrons, against 0.64, and 0.87 for holes, against 0.92. Without silica, both were about twice as far off as predicting no change. Against internal photoemission, the conduction edges of insulators other than silica lay 0.5 eV too low on silicon, on average, and 0.5 eV too high on germanium. Barriers for holes were 0.7 eV too high on average, and Al₂O₃'s and HfO₂'s on silicon 0.9 to 2.3 eV too high. Nine of the alloy channels weren't compared, SiGe among them. The channel's gap, which the barrier for electrons subtracts, is unchecked, as are the density, the permittivity and the bonds.", "properties": {}}, "caveats": ["By our own rule, a cell is partly crystallised if its cations' strongest Bragg peak is over half a perfect crystal's. Glassy ones have 0.15 to 0.4 of it, and some lie between.", "The hybrid's gaps of these glasses can miss those of real films by about 2 eV either way. Silica's is 9.9 eV against a measured 8.9 (Afanas'ev and Stesmans, 2000)."], "quench_ps": 13.8, "partly_crystallised": false, "density_g_cm3": 7.997, "optical_permittivity_zz": 3.853, "gap_ev": {"r2scan": 4.643, "hse06": 5.745, "dielectric_dependent_pbe0": 6.592, "dielectric_dependent_pbe0_with_vibrations": 6.288}, "cations": {"Al": {"anions_around": 4.375, "median_bond_angstrom": 1.781}, "Hf": {"anions_around": 6.188, "median_bond_angstrom": 2.1}}, "largest_force_left_ev_angstrom": 0.053, "structure_from_learned_potential": {"lattice_angstrom": [[11.426, 0.0, 0.0], [0.0, 11.426, 0.0], [0.0, 0.0, 11.426]], "sites_fractional": [["O", 0.5649, 0.1254, 0.2133], ["O", 0.3854, 0.8643, 0.7424], ["O", 0.1839, 0.7209, 0.5774], ["O", 0.3489, 0.6294, 0.714], ["O", 0.9679, 0.3404, 0.5919], ["O", 0.2033, 0.8465, 0.3462], ["O", 0.2623, 0.7257, 0.9251], ["Hf", 0.9846, 0.5945, 0.8392], ["O", 0.5761, 0.5792, 0.2931], ["O", 0.9397, 0.4207, 0.3627], ["O", 0.0211, 0.0989, 0.7031], ["O", 0.8145, 0.9683, 0.4025], ["O", 0.157, 0.3055, 0.4556], ["O", 0.2785, 0.908, 0.1328], ["Hf", 0.8533, 0.291, 0.2906], ["O", 0.2074, 0.4895, 0.5962], ["Hf", 0.5038, 0.7186, 0.693], ["Hf", 0.2999, 0.385, 0.3729], ["O", 0.8038, 0.5909, 0.8132], ["O", 0.89, 0.9825, 0.8562], ["O", 0.8269, 0.8578, 0.0214], ["Hf", 0.6564, 0.8847, 0.9839], ["Hf", 0.9697, 0.0196, 0.332], ["Hf", 0.4569, 0.0063, 0.8192], ["Hf", 0.6222, 0.7483, 0.2544], ["O", 0.9207, 0.1741, 0.4298], ["Hf", 0.7377, 0.8455, 0.5116], ["O", 0.7804, 0.6704, 0.1835], ["O", 0.5926, 0.8508, 0.3967], ["Al", 0.197, 0.0349, 0.1114], ["Hf", 0.7627, 0.1161, 0.5148], ["Hf", 0.5293, 0.1873, 0.3774], ["O", 0.5622, 0.3176, 0.5237], ["O", 0.5901, 0.8587, 0.6204], ["O", 0.4301, 0.3842, 0.7222], ["O", 0.4397, 0.8015, 0.2335], ["Al", 0.1242, 0.5498, 0.2165], ["O", 0.6003, 0.6047, 0.5972], ["O", 0.181, 0.2568, 0.7212], ["O", 0.4343, 0.5653, 0.0545], ["Hf", 0.9712, 0.9295, 0.7087], ["O", 0.3894, 0.5156, 0.4652], ["Al", 0.1729, 0.8564, 0.4956], ["O", 0.229, 0.6543, 0.1675], ["O", 0.0007, 0.6851, 0.9831], ["Al", 0.9943, 0.706, 0.5875], ["O", 0.7471, 0.4943, 0.4677], ["O", 0.3119, 0.4097, 0.9291], ["O", 0.6419, 0.923, 0.1721], ["Hf", 0.4644, 0.9082, 0.4981], ["Hf", 0.0515, 0.466, 0.5016], ["Hf", 0.9246, 0.7469, 0.1212], ["Al", 0.2834, 0.7859, 0.2271], ["O", 0.5909, 0.0657, 0.4951], ["O", 0.1522, 0.5346, 0.8387], ["O", 0.4941, 0.1341, 0.7143], ["O", 0.1211, 0.4731, 0.0796], ["Hf", 0.3359, 0.2846, 0.058], ["O", 0.4907, 0.961, 0.9937], ["O", 0.1287, 0.0773, 0.2447], ["Hf", 0.5663, 0.4838, 0.4508], ["Hf", 0.2528, 0.0683, 0.3764], ["O", 0.569, 0.7198, 0.8553], ["O", 0.2927, 0.3672, 0.2008], ["O", 0.3305, 0.1181, 0.1302], ["O", 0.3498, 0.2127, 0.4075], ["Hf", 0.8453, 0.5763, 0.33], ["Al", 0.3055, 0.6164, 0.5594], ["O", 0.8311, 0.7352, 0.6156], ["O", 0.7602, 0.7212, 0.3887], ["O", 0.169, 0.5062, 0.356], ["O", 0.8513, 0.1012, 0.2056], ["O", 0.6464, 0.5096, 0.9988], ["Hf", 0.0652, 0.2069, 0.5692], ["O", 0.6741, 0.2682, 0.8725], ["Al", 0.5504, 0.6326, 0.9804], ["O", 0.0312, 0.7517, 0.7469], ["Hf", 0.7484, 0.4309, 0.8831], ["O", 0.2895, 0.9622, 0.5232], ["O", 0.6427, 0.9841, 0.8303], ["Hf", 0.918, 0.0196, 0.0345], ["O", 0.9721, 0.6247, 0.4532], ["O", 0.9753, 0.2869, 0.1695], ["O", 0.4063, 0.744, 0.5262], ["O", 0.922, 0.433, 0.9168], ["O", 0.9737, 0.9075, 0.1865], ["Hf", 0.2257, 0.7744, 0.769], ["O", 0.6971, 0.4254, 0.7149], ["O", 0.1515, 0.9381, 0.7728], ["Hf", 0.0231, 0.3266, 0.0172], ["O", 0.6011, 0.7405, 0.0722], ["Hf", 0.4505, 0.9738, 0.1661], ["O", 0.5025, 0.3678, 0.3168], ["O", 0.7405, 0.188, 0.6721], ["O", 0.7312, 0.0624, 0.0193], ["O", 0.3182, 0.0931, 0.8766], ["O", 0.1659, 0.2364, 0.9784], ["Hf", 0.1532, 0.1116, 0.8404], ["Hf", 0.5703, 0.2877, 0.6982], ["Hf", 0.7632, 0.1171, 0.8356], ["Hf", 0.7777, 0.562, 0.6329], ["O", 0.0935, 0.023, 0.9978], ["Al", 0.7007, 0.0678, 0.1736], ["O", 0.5032, 0.3153, 0.074], ["O", 0.9897, 0.6192, 0.2267], ["O", 0.021, 0.8582, 0.54], ["O", 0.7091, 0.2153, 0.3703], ["O", 0.4208, 0.0124, 0.3455], ["O", 0.82, 0.9764, 0.6214], ["Hf", 0.2643, 0.4129, 0.7512], ["Hf", 0.2609, 0.5699, 0.0016], ["O", 0.7417, 0.4111, 0.2179], ["O", 0.9169, 0.1862, 0.9452], ["Hf", 0.5737, 0.4434, 0.161], ["O", 0.9687, 0.5567, 0.6534], ["O", 0.0975, 0.0528, 0.4621]]}, "structure_after_r2scan": {"lattice_angstrom": [[11.313, -0.251, -0.249], [-0.251, 11.444, -0.124], [-0.249, -0.124, 11.469]], "sites_fractional": [["O", 0.5659, 0.1246, 0.2106], ["O", 0.3898, 0.8621, 0.7489], ["O", 0.1866, 0.7178, 0.5845], ["O", 0.3582, 0.6265, 0.7163], ["O", 0.9758, 0.3361, 0.595], ["O", 0.2052, 0.8431, 0.3529], ["O", 0.2843, 0.724, 0.9358], ["Hf", 0.9886, 0.5932, 0.8425], ["O", 0.5737, 0.5805, 0.295], ["O", 0.9324, 0.4233, 0.3659], ["O", 0.0332, 0.0938, 0.7034], ["O", 0.8159, 0.9699, 0.404], ["O", 0.1582, 0.3089, 0.4565], ["O", 0.2676, 0.9024, 0.1395], ["Hf", 0.8484, 0.2926, 0.2869], ["O", 0.2079, 0.4921, 0.5989], ["Hf", 0.5106, 0.7264, 0.6926], ["Hf", 0.2936, 0.3807, 0.3597], ["O", 0.8059, 0.5931, 0.8149], ["O", 0.8855, 0.98, 0.852], ["O", 0.8177, 0.8496, 0.0119], ["Hf", 0.6441, 0.8777, 0.9803], ["Hf", 0.9656, 0.0274, 0.3304], ["Hf", 0.4495, 0.0146, 0.8223], ["Hf", 0.6198, 0.7498, 0.2549], ["O", 0.9242, 0.1783, 0.4255], ["Hf", 0.7439, 0.8459, 0.5133], ["O", 0.7728, 0.6705, 0.1824], ["O", 0.5942, 0.8493, 0.3994], ["Al", 0.1907, 0.0278, 0.1155], ["Hf", 0.7691, 0.1202, 0.5124], ["Hf", 0.5275, 0.189, 0.3732], ["O", 0.5543, 0.3189, 0.5195], ["O", 0.5987, 0.8633, 0.6202], ["O", 0.4387, 0.3836, 0.7284], ["O", 0.4372, 0.8022, 0.2344], ["Al", 0.1161, 0.5502, 0.2135], ["O", 0.6019, 0.6103, 0.5997], ["O", 0.1925, 0.2594, 0.721], ["O", 0.4401, 0.5565, 0.0598], ["Hf", 0.9746, 0.9252, 0.712], ["O", 0.3855, 0.5139, 0.4634], ["Al", 0.1806, 0.851, 0.5031], ["O", 0.2307, 0.6496, 0.1725], ["O", 0.001, 0.6873, 0.9866], ["Al", 0.0024, 0.7049, 0.5919], ["O", 0.7442, 0.5004, 0.4686], ["O", 0.3071, 0.4095, 0.9288], ["O", 0.6392, 0.9221, 0.1722], ["Hf", 0.4719, 0.9138, 0.4977], ["Hf", 0.0507, 0.4647, 0.5025], ["Hf", 0.9165, 0.7461, 0.1185], ["Al", 0.2807, 0.7844, 0.2338], ["O", 0.5939, 0.0699, 0.4921], ["O", 0.1606, 0.548, 0.8376], ["O", 0.4837, 0.1271, 0.7018], ["O", 0.1139, 0.4767, 0.0741], ["Hf", 0.3363, 0.2712, 0.0445], ["O", 0.4818, 0.9578, 0.9935], ["O", 0.1267, 0.0737, 0.2454], ["Hf", 0.5621, 0.4852, 0.4485], ["Hf", 0.2531, 0.0593, 0.3774], ["O", 0.5757, 0.7223, 0.8598], ["O", 0.2892, 0.3568, 0.1873], ["O", 0.3275, 0.1119, 0.1293], ["O", 0.3457, 0.2115, 0.3993], ["Hf", 0.8416, 0.5782, 0.3293], ["Al", 0.3075, 0.6154, 0.5606], ["O", 0.8405, 0.7409, 0.6205], ["O", 0.7656, 0.725, 0.3874], ["O", 0.1638, 0.4995, 0.349], ["O", 0.8474, 0.1055, 0.2067], ["O", 0.6458, 0.5088, 0.9933], ["Hf", 0.0764, 0.2087, 0.5716], ["O", 0.6701, 0.2651, 0.8652], ["Al", 0.5506, 0.6275, 0.9785], ["O", 0.039, 0.751, 0.7548], ["Hf", 0.7444, 0.4322, 0.8782], ["O", 0.2969, 0.9635, 0.5274], ["O", 0.6286, 0.9849, 0.8288], ["Hf", 0.9122, 0.0139, 0.0293], ["O", 0.9775, 0.6261, 0.4553], ["O", 0.9723, 0.2947, 0.1699], ["O", 0.4064, 0.7462, 0.5305], ["O", 0.9203, 0.4294, 0.9106], ["O", 0.9642, 0.9095, 0.1829], ["Hf", 0.2322, 0.7667, 0.7809], ["O", 0.697, 0.4234, 0.7086], ["O", 0.1676, 0.9383, 0.7872], ["Hf", 0.0162, 0.3245, 0.0165], ["O", 0.5903, 0.7393, 0.075], ["Hf", 0.4467, 0.9713, 0.1643], ["O", 0.5009, 0.3673, 0.3113], ["O", 0.7395, 0.1858, 0.6704], ["O", 0.7273, 0.0551, 0.0163], ["O", 0.3323, 0.1257, 0.8905], ["O", 0.1553, 0.2385, 0.974], ["Hf", 0.161, 0.1143, 0.8413], ["Hf", 0.5675, 0.2818, 0.69], ["Hf", 0.7591, 0.1157, 0.8323], ["Hf", 0.7774, 0.5659, 0.6354], ["O", 0.0894, 0.0248, 0.9964], ["Al", 0.6972, 0.0667, 0.167], ["O", 0.505, 0.3103, 0.0687], ["O", 0.9844, 0.6208, 0.2248], ["O", 0.0316, 0.8585, 0.5507], ["O", 0.7089, 0.2245, 0.3769], ["O", 0.4224, 0.0127, 0.345], ["O", 0.8279, 0.9811, 0.6201], ["Hf", 0.2748, 0.4209, 0.752], ["Hf", 0.2633, 0.5675, 0.0079], ["O", 0.7404, 0.4162, 0.2173], ["O", 0.9053, 0.1833, 0.946], ["Hf", 0.5692, 0.4455, 0.1576], ["O", 0.9673, 0.5564, 0.6545], ["O", 0.0991, 0.056, 0.4621]]}, "run_times": ["r²SCAN and HSE06 on the channel's crystal in our DFT code (8 atoms): 46 s on 16 vCPUs (Intel Xeon).", "melt, quench and vibrations of the glass with PET-MAD, 6 runs (116 atoms): 1,861 to 2,797 s each on 4 vCPUs (AMD EPYC).", "r²SCAN relaxation of the glass in our DFT code, 6 runs (116 atoms): 190 to 754 s each on 16 vCPUs (AMD EPYC, Intel Xeon).", "levels of the glass in our DFT code, once with HSE06 and twice with dielectric-dependent PBE0, 6 runs (116 atoms): 586 to 992 s each on 16 vCPUs (AMD EPYC, Intel Xeon).", "melt and quench of the insulator on the channel with PET-MAD, 10 runs (216 atoms): 429 to 3,243 s each on 16 vCPUs (AMD EPYC, Intel Xeon).", "r²SCAN relaxation of the stack in our DFT code, 10 runs (216 atoms): 249 to 667 s each on 16 vCPUs (AMD EPYC, Intel Xeon)."]}